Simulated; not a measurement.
{"formula": "Ba4SnF10", "space_group": "I4/m", "property": "electronic permittivity and Born charges", "method": {"name": "HSE06 perturbation theory, with the ions held, on the structure from r²SCAN", "program": "dft", "known_error": "In our tests of HSE06 on 19 crystals without moments, the electronic permittivity was typically 2% from the measured one, and at worst 35% too low."}, "notes": ["The indices and the reflectance, at normal incidence, hold well below the gap and above the vibrations, and the polarisability is by Clausius and Mossotti's relation. A single permittivity is a mean over directions, and the single index and the reflectance follow from the mean electronic permittivity. The principal indices are listed lowest first, and the birefringence is their spread.", "Tensors have x along a and y in the plane of a and b, and a Born tensor is that of the atom at its site's listed position, with a row for each direction of the field. An element's sites are numbered in the structure's order.", "The values leave out spin–orbit coupling.", "The remaining notes are on the crystal's structure and ground state.", "The gap of a halide in r²SCAN is typically 25 to 35% too narrow, by our tests."], "caution": "Some of these results are doubtful; see the notes after them.", "structure": {"cell": {"a": 9.671, "c": 6.123}, "sites": [["Ba", "8h", 0.2023, 0.3993, 0], ["Sn", "2a", 0, 0, 0], ["F", "4d", 0, 0.5, 0.25], ["F", "16i", 0.097, 0.1936, 0.2411]], "relaxed_in": "r²SCAN", "starting_structure": "a calculated one from the Alexandria database"}, "values": {"electronic_permittivity": 2.41, "refractive_index": 1.55, "principal_refractive_indices": [1.552, 1.552, 1.553], "birefringence": 0.002, "reflectance_below_the_gap": 0.047, "electronic_polarisability_Å3_per_formula_unit": 21.9, "electronic_permittivity_tensor": [[2.41, 0, 0], [0, 2.41, 0], [0, 0, 2.41]], "born_charges_e": [{"site": "Ba", "mean": 2.64, "tensor": [[2.72, 0.13, 0], [0.13, 2.56, 0], [0, 0, 2.63]]}, {"site": "Sn", "mean": 3.16, "tensor": [[3.15, 0, 0], [0, 3.15, 0], [0, 0, 3.18]]}, {"site": "F1", "mean": -1.32, "tensor": [[-1.34, -0.01, 0], [0.01, -1.34, 0], [0, 0, -1.29]]}, {"site": "F2", "mean": -1.38, "tensor": [[-1.27, -0.17, -0.11], [-0.18, -1.48, -0.24], [-0.14, -0.25, -1.39]]}]}, "ground_state": {"method": "r²SCAN", "program": "dft", "energy_above_hull_meV_per_atom": 53, "magnetic_order": "none"}, "notes_on_the_results": {"notes": ["The structure's stability wasn't tested in HSE06. In r²SCAN a vibration at Γ is imaginary, at 89i cm⁻¹."]}, "run_times": {"this_property": ["HSE06 single point (15 atoms, 3×3×3 k-mesh): 10 s on 16 vCPUs (AMD EPYC).", "HSE06 DFPT permittivity and Born charges with their ground state (15 atoms, 3×3×3 k-mesh, further k-points of its own for the field's response): 31 s on 32 vCPUs (AMD EPYC).", "Together these used 19 vCPU-minutes."]}}